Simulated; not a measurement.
{"material": "amorphous SiO₂/largely crystalline HfO₂ with an oxide layer of 75% Ti and 25% Ga", "family": "dipole layers between amorphous silica and largely crystalline hafnia", "design": {"dopant": "Ga", "codopant": "Ti", "share": 75}, "added_cations_1e14_per_cm2": {"Ga": 1.81, "Ti": 5.44}, "method": "Learned potentials made this structure. NEP89 quenched the two films, and PET-MAD relaxed them, and then, with every mass set to 25 u, melted the middle of the stack at 5000 K, held it at 3200 K for 4.5 ps, cooled it to 1400 K in 9 ps and then to 100 K, and relaxed it. r²SCAN at 500 eV (PAW, Γ point, dipole correction) then relaxed it for up to 12 steps, towards 0.12 eV/Å. Atoms tagged 0 stayed where the potentials put them, and those tagged 2 moved as one body. The undoped stacks' and crystalline oxides' values were calculated beforehand in the DFT code, with the same PAW files. A threshold shift is the vacuum step of a blank, which is the same stack with a layer of HfO₂, less this stack's.", "check_against_measurements": "This method missed its check: for six elements, differences between mean shifts were 0.32 V off, where 0.25 was allowed and predicting no change gives 0.44. That supports a large change's direction, and not its size. The other quantities are unchecked. No measured shift was compared for Ga. Measured with Ti alone, in other stacks: about +0.25 V for 1 nm of its oxide (Maeng et al., Applied Physics Letters 96, 082905, 2010).", "limits": "There is no silicon channel, gate metal or fixed charge, and the layer was put at the interface by hand. The potentials have no explicit long-range electrostatics. PET-MAD's energies favour large dipoles more than r²SCAN's do, so it probably exaggerates differences between layers. The slab's free faces can set its gap. The melt's height is fixed by an assumed volume for each oxide, which the added thickness mostly repeats.", "note": "This is one small glass. Its step scatters from glass to glass by 0.6 to 1.2 V, depending on the layer, so only the mean of many is a prediction. A state's shares are as the DFT code divides it among the atoms, and another division would give other shares.", "zero_of_the_shifts": "The blank only adds HfO₂ to HfO₂, which should shift nothing, yet its vacuum step lies 0.26 ± 0.05 V from that of the stack with no layer, for an unknown cause. So the zero of these shifts is unsure by about that much, and those from the blank were mostly more negative than the measured ones.", "threshold_shift_of_all_cells_V": {"mean": 0.003, "standard_error": 0.065, "cells": 126, "mean_from_the_stack_with_no_layer": 0.259}, "r2SCAN": {"vacuum_step_hafnia_less_silica_eV": -2.086, "slab_gap_eV": 3.359, "highest_filled_state_shares": {"O": 0.95, "Si": 0.0, "Hf": 0.04, "Ti": 0.01, "Ga": 0.0}, "lowest_empty_state_shares": {"O": 0.2, "Si": 0.0, "Hf": 0.03, "Ti": 0.76, "Ga": 0.0}, "threshold_shift_V": 0.411, "largest_force_left_eV_per_angstrom": 0.266, "dopants": {"Ga": {"effective_coordination_number": 3.93, "oxygen_bond_angstrom": 1.86, "share_of_its_oxygens_on_Si": 0.14, "share_of_its_oxygens_on_Hf": 0.86}, "Ti": {"effective_coordination_number": 4.07, "oxygen_bond_angstrom": 1.848, "share_of_its_oxygens_on_Si": 0.32, "share_of_its_oxygens_on_Hf": 0.68}}, "Si_O_Si_bridges": 42, "oxygens_on_one_Si": 12, "O_O_bonds": 0}, "structure_from_the_learned_potentials": {"cell_angstrom": [10.5, 10.5, 29.0], "elements": "O O O Si O O O Si Si Si O O O O Si O O O O O O O O O O Si Si O O O Si Si O Si O O Si O O O Si Si Si O Si O O Si O O O O O O O O Si O Si O O Si Si O Si O Si Si O Si O O O Hf O O Hf O O Hf O O O Hf O O Hf Hf Hf O O Hf Hf O O O Hf Hf O O O O O O O Hf O Hf Hf Hf O O O O O O O Hf O O Hf O O Hf O Hf O O O Hf Hf O Hf O O O O O O O O Hf Hf O O O O O O Ti Ti Ti O O Ga Ti Ti Ga O O Ti O O O O O O", "tags": "10011101101011011000001010011010111000100000101001110010001011000011011122122111111212222111221121222212211112121222111122112111111121211222212111111111111111111111111", "positions_angstrom": [[4.39, 5.176, 14.457], [8.244, 7.063, 5.198], [1.873, 1.411, 7.017], [2.198, 4.576, 10.788], [8.768, 6.883, 11.42], [2.188, 6.086, 10.19], [1.326, 9.439, 7.286], [7.294, 6.531, 10.817], [10.223, 2.884, 9.614], [7.905, 9.722, 8.493], [4.917, 3.402, 12.569], [9.821, 8.393, 6.476], [4.962, 6.657, 19.594], [1.432, 0.368, 11.635], [4.308, 3.884, 6.406], [9.542, 8.313, 13.569], [5.945, 3.194, 10.102], [9.495, 9.501, 8.823], [7.973, 9.884, 5.283], [5.726, 4.216, 5.683], [7.394, 2.097, 5.55], [3.8, 10.243, 7.511], [2.228, 4.602, 12.422], [7.485, 3.846, 7.6], [7.452, 5.987, 9.298], [7.238, 3.66, 5.987], [0.405, 1.994, 6.766], [1.114, 3.596, 10.081], [6.413, 5.412, 11.601], [1.698, 5.361, 7.753], [5.077, 5.593, 18.365], [2.68, 9.256, 8.134], [3.625, 3.991, 10.43], [1.882, 9.329, 11.327], [9.867, 1.76, 10.715], [7.784, 0.582, 7.613], [1.443, 4.853, 6.223], [3.001, 4.612, 5.712], [7.491, 3.261, 12.428], [8.394, 4.509, 5.208], [8.338, 4.94, 8.458], [3.43, 1.327, 7.407], [1.965, 6.646, 8.692], [0.536, 7.417, 8.749], [6.639, 9.431, 11.198], [4.382, 4.26, 8.01], [9.191, 4.122, 9.551], [0.031, 8.687, 7.879], [7.431, 8.528, 7.455], [2.378, 9.433, 9.755], [0.633, 2.7, 12.782], [5.408, 10.448, 15.073], [0.649, 3.451, 6.13], [0.347, 5.81, 5.419], [6.983, 10.065, 9.748], [4.195, 2.248, 6.319], [9.213, 5.822, 5.734], [9.158, 5.789, 7.361], [6.19, 3.789, 11.621], [9.852, 1.128, 5.886], [3.035, 8.95, 12.407], [0.205, 1.331, 12.046], [8.248, 0.815, 6.059], [3.086, 7.684, 8.074], [8.273, 8.459, 6.04], [10.147, 2.132, 8.162], [10.04, 7.329, 12.352], [4.508, 3.293, 9.318], [3.798, 1.894, 8.879], [8.865, 9.788, 13.419], [0.651, 8.24, 11.543], [5.395, 10.116, 11.964], [9.185, 1.056, 21.526], [5.262, 9.893, 22.227], [4.435, 9.735, 20.063], [3.988, 2.75, 23.424], [5.461, 6.213, 21.914], [0.473, 1.882, 16.14], [9.625, 7.913, 21.063], [2.168, 2.834, 16.601], [9.042, 3.602, 17.662], [6.954, 2.579, 15.316], [1.816, 4.096, 14.958], [2.881, 7.776, 23.171], [7.389, 2.396, 19.339], [1.093, 4.426, 21.731], [5.355, 2.68, 21.884], [7.815, 1.013, 23.062], [0.424, 6.422, 21.714], [9.717, 10.355, 19.55], [3.824, 9.163, 17.742], [7.753, 0.357, 19.521], [2.641, 4.429, 23.034], [3.442, 9.731, 23.619], [8.977, 3.799, 21.195], [7.404, 6.638, 20.853], [0.023, 2.624, 21.991], [3.035, 0.736, 19.633], [6.06, 8.162, 22.716], [6.91, 6.001, 23.412], [3.847, 4.333, 21.389], [6.375, 4.399, 21.507], [2.062, 1.135, 17.893], [8.775, 9.534, 23.025], [1.187, 8.371, 22.261], [9.069, 2.298, 16.233], [1.738, 9.625, 19.594], [3.353, 8.086, 19.488], [8.277, 4.433, 19.275], [8.036, 7.635, 22.586], [3.687, 2.288, 14.736], [9.184, 2.683, 23.544], [7.223, 5.496, 14.94], [1.51, 2.759, 23.596], [1.611, 6.184, 23.475], [1.165, 0.767, 22.056], [7.354, 9.235, 18.291], [8.354, 7.805, 19.382], [4.723, 2.16, 19.731], [1.442, 4.241, 17.903], [10.272, 9.863, 21.463], [3.915, 7.803, 21.513], [10.047, 6.159, 16.188], [2.345, 4.334, 19.794], [6.199, 0.07, 23.802], [5.475, 6.736, 15.033], [3.864, 8.122, 15.02], [7.513, 9.279, 20.749], [6.32, 4.494, 18.482], [0.43, 6.298, 17.91], [0.411, 10.238, 17.808], [8.225, 10.275, 14.812], [7.947, 4.327, 22.91], [1.971, 6.378, 20.186], [6.478, 0.952, 21.498], [9.968, 5.665, 19.648], [7.106, 7.903, 15.894], [6.709, 2.766, 23.392], [9.34, 6.059, 22.922], [3.865, 0.954, 21.548], [4.066, 6.041, 23.433], [7.097, 9.864, 16.354], [2.74, 1.149, 23.195], [1.839, 2.436, 20.271], [6.267, 1.075, 17.347], [4.314, 2.54, 17.03], [5.045, 6.333, 16.964], [2.293, 7.106, 17.715], [6.417, 7.874, 10.804], [3.552, 3.881, 13.659], [2.836, 8.408, 16.502], [5.698, 2.656, 18.369], [3.907, 4.507, 18.61], [7.922, 9.672, 12.132], [8.265, 6.438, 16.205], [5.273, 1.721, 15.585], [0.489, 4.262, 13.704], [7.622, 3.898, 14.107], [9.4, 3.639, 14.628], [8.939, 0.497, 17.25], [4.58, 9.228, 13.382], [10.127, 8.162, 18.243], [0.022, 5.914, 13.012], [1.307, 9.346, 16.303], [9.864, 0.507, 13.125], [5.709, 7.894, 13.38], [8.009, 6.264, 18.085]]}, "structure_after_r2SCAN": {"cell_angstrom": [10.5, 10.5, 29.0], "elements": "O O O Si O O O Si Si Si O O O O Si O O O O O O O O O O Si Si O O O Si Si O Si O O Si O O O Si Si Si O Si O O Si O O O O O O O O Si O Si O O Si Si O Si O Si Si O Si O O O Hf O O Hf O O Hf O O O Hf O O Hf Hf Hf O O Hf Hf O O O Hf Hf O O O O O O O Hf O Hf Hf Hf O O O O O O O Hf O O Hf O O Hf O Hf O O O Hf Hf O Hf O O O O O O O O Hf Hf O O O O O O Ti Ti Ti O O Ga Ti Ti Ga O O Ti O O O O O O", "tags": "10011101101011011000001010011010111000100000101001110010001011000011011122122111111212222111221121222212211112121222111122112111111121211222212111111111111111111111111", "positions_angstrom": [[4.081, 5.072, 14.612], [8.244, 7.063, 5.198], [1.873, 1.411, 7.017], [2.132, 4.545, 10.774], [8.828, 6.908, 11.332], [2.155, 6.063, 10.192], [1.326, 9.439, 7.286], [7.35, 6.548, 10.77], [10.156, 2.857, 9.619], [7.905, 9.722, 8.493], [4.9, 3.697, 12.528], [9.821, 8.393, 6.476], [4.364, 6.434, 19.579], [1.314, 0.381, 11.566], [4.308, 3.884, 6.406], [9.542, 8.248, 13.569], [5.919, 3.22, 10.092], [9.495, 9.501, 8.823], [7.973, 9.884, 5.283], [5.726, 4.216, 5.683], [7.394, 2.097, 5.55], [3.8, 10.243, 7.511], [2.124, 4.537, 12.414], [7.485, 3.846, 7.6], [7.446, 6.019, 9.246], [7.238, 3.66, 5.987], [0.405, 1.994, 6.766], [1.043, 3.557, 10.102], [6.6, 5.39, 11.6], [1.698, 5.361, 7.753], [4.526, 5.462, 18.27], [2.68, 9.256, 8.134], [3.551, 3.948, 10.415], [1.809, 9.352, 11.292], [9.731, 1.735, 10.704], [7.784, 0.582, 7.613], [1.443, 4.853, 6.223], [3.001, 4.612, 5.712], [7.398, 3.116, 12.443], [8.394, 4.509, 5.208], [8.338, 4.94, 8.458], [3.43, 1.327, 7.407], [1.965, 6.646, 8.692], [0.536, 7.417, 8.749], [6.613, 9.403, 11.199], [4.382, 4.26, 8.01], [9.143, 4.112, 9.575], [0.031, 8.687, 7.879], [7.431, 8.528, 7.455], [2.361, 9.441, 9.747], [0.456, 2.678, 12.759], [5.236, 10.321, 15.051], [0.649, 3.451, 6.13], [0.347, 5.81, 5.419], [6.971, 10.039, 9.751], [4.195, 2.248, 6.319], [9.213, 5.822, 5.734], [9.158, 5.789, 7.361], [6.217, 3.814, 11.589], [9.852, 1.128, 5.886], [2.94, 9.013, 12.396], [0.067, 1.29, 12.027], [8.248, 0.815, 6.059], [3.086, 7.684, 8.074], [8.273, 8.459, 6.04], [10.147, 2.132, 8.162], [10.047, 7.295, 12.338], [4.48, 3.298, 9.316], [3.798, 1.894, 8.879], [8.829, 9.707, 13.442], [0.638, 8.219, 11.531], [5.363, 10.064, 11.977], [8.71, 1.047, 21.493], [4.787, 9.884, 22.194], [4.076, 9.681, 20.06], [3.513, 2.741, 23.391], [4.986, 6.205, 21.881], [0.169, 1.89, 16.393], [9.17, 7.903, 21.062], [1.861, 2.969, 16.833], [8.595, 3.64, 17.679], [6.76, 2.473, 15.316], [1.675, 3.846, 14.982], [2.406, 7.767, 23.137], [6.976, 2.398, 19.338], [0.618, 4.417, 21.698], [4.88, 2.671, 21.851], [7.34, 1.005, 23.029], [-0.051, 6.414, 21.681], [9.461, 10.502, 19.502], [3.462, 9.122, 17.717], [7.449, 0.351, 19.35], [2.166, 4.42, 23.0], [2.967, 9.722, 23.586], [8.515, 3.814, 21.166], [6.886, 6.67, 20.821], [-0.452, 2.616, 21.958], [2.699, 0.656, 19.623], [5.585, 8.153, 22.682], [6.435, 5.992, 23.378], [3.372, 4.324, 21.355], [5.9, 4.39, 21.474], [1.87, 1.169, 17.884], [8.3, 9.526, 22.991], [0.712, 8.362, 22.228], [8.776, 2.341, 16.288], [1.393, 9.574, 19.505], [2.926, 8.036, 19.429], [7.761, 4.446, 19.268], [7.561, 7.626, 22.552], [3.801, 2.07, 14.239], [8.709, 2.674, 23.51], [6.911, 5.379, 14.946], [1.035, 2.75, 23.563], [1.136, 6.176, 23.442], [0.69, 0.758, 22.022], [7.055, 9.148, 18.206], [7.967, 7.74, 19.347], [4.282, 2.142, 19.624], [0.846, 4.274, 18.01], [9.797, 9.855, 21.429], [3.44, 7.794, 21.479], [9.709, 6.147, 16.229], [1.894, 4.312, 19.816], [5.724, 0.062, 23.768], [5.157, 6.679, 15.036], [3.615, 8.105, 15.006], [7.244, 9.336, 20.637], [5.781, 4.399, 18.438], [0.038, 6.345, 17.967], [0.1, 10.33, 17.747], [8.132, 10.114, 14.83], [7.472, 4.318, 22.876], [1.455, 6.365, 20.12], [6.003, 0.943, 21.464], [9.414, 5.772, 19.663], [6.805, 7.82, 15.835], [6.234, 2.757, 23.359], [8.865, 6.05, 22.888], [3.39, 0.945, 21.515], [3.591, 6.033, 23.4], [6.872, 9.774, 16.293], [2.265, 1.141, 23.162], [1.403, 2.432, 20.254], [5.966, 0.914, 17.45], [4.024, 2.475, 16.78], [4.623, 6.352, 16.966], [1.922, 7.08, 17.684], [6.406, 7.842, 10.826], [3.466, 3.82, 13.582], [2.507, 8.368, 16.45], [5.356, 2.492, 18.279], [3.274, 4.4, 18.324], [7.904, 9.621, 12.136], [7.921, 6.342, 16.201], [5.032, 1.641, 15.421], [0.351, 4.184, 13.724], [7.431, 3.824, 14.104], [9.228, 3.622, 14.656], [8.561, 0.504, 17.251], [4.471, 9.202, 13.367], [9.738, 8.208, 18.243], [-0.018, 5.868, 13.017], [0.999, 9.362, 16.295], [9.815, 0.45, 13.162], [5.445, 7.752, 13.337], [7.528, 6.212, 18.051]]}, "run_times": ["melt and quench of 2 cells with the learned potential PET-MAD, 64 runs (167 atoms): 2,525 to 5,817 s each on 4 vCPUs (AMD EPYC, Intel Xeon).", "r²SCAN relaxation, 128 runs (167 atoms): 104 to 1,191 s each on 16 vCPUs (AMD EPYC, Intel Xeon).", "HSE06 single point, 4 runs (167 atoms): 773 to 1,158 s each on 16 vCPUs (Intel Xeon)."]}